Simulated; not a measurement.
{"property": "migration barrier of a dopant or an impurity", "host": "ZnO", "host_structure": "wurtzite", "guest": "Zr", "defect": "interstitial Zr", "charge": 4, "unpaired_electrons": 0, "choice_of_charge": "A rough first look in r²SCAN tried the charges +4, +3 and +2, and set aside +3 and +2, for which it had no lowest form that held its carriers. This one was taken as the only one left. It needn't be the stable one at a given Fermi level.", "definition": "The highest point of the lowest path that was found on which the guest can travel without end in at least one direction, counted from the defect's lowest form (a form is a relaxed local minimum), at a fixed charge and spin. As for diffusion in equilibrium, the path needn't pass through that form, though a guest that starts there has to get out of it first. The guest may take a host atom's site while that atom stays beside it (within 3.3 Å for the lowest form, unless the path has a lower one, and about 4.7 Å on the way, or 0.3 Å more in the larger cell). It leaves out the energy to form the defect, and any trapping at others.", "method": "Plane-wave PAW DFT in our DFT code, on the host's r²SCAN lattice, with the supercell fixed and all atoms free. Forms were relaxed from many starts and joined by climbing-image elastic bands, in r²SCAN at 420 eV, in 96 sites with one mean-value k-point. The search then went on from its low forms and hops in 300 sites with one mean-value k-point. In all it took 159 relaxations and 126 bands in r²SCAN. r²SCAN's barrier is from single points on the deciding structures, at 520 eV with 2×2×2 k-points. HSE06's adds to each of those the change from r²SCAN to HSE06 in the 96-site cell, where both relaxed the forms and the bands. HSE06 had no search of its own. The barrier has no spin polarisation. Single points at 420 eV, with the searches' k-points, then tested the lowest form and the highest saddle against r²SCAN's triplet and, if that lay under 2.5 eV above, against a start with opposite spins. Warnings about magnetism can come from those. A charged cell has a uniform background, and no correction, which would nearly cancel in a barrier. There is no zero-point, thermal, spin–orbit or added dispersion term.", "known_errors": "Against measured barriers of interstitials, r²SCAN missed 13 in covalent semiconductors, mostly silicon, by 0.11 eV on average (at worst 0.75 too low); 5 of H, Li and He in TiO₂, SnO₂ and In₂O₃ by 0.42 eV on average (at worst 1.15 too low); and 10 loosely measured ones, most in nitrides, by 0.43 eV on average (at worst 1.15 too low). HSE06 did about as well. None was of a halogen or in HfO₂, ZrO₂ or Al₂O₃, and a measured barrier can include trapping or be along a harder direction. The search can miss a lower form or path. A second one, with other random starts and twice the effort, moved 3 of 97 barriers by over 0.1 eV. VASP, on the same structures, came within 0.02 eV of 18 r²SCAN barriers of closed-shell defects in hosts with a gap, on average, and 0.11 at worst.", "doubts": ["Some of these results are doubtful; see the notes after them."], "migration_barrier_eV": {"r2SCAN": 1.39, "HSE06": 1.5}, "r2SCAN_barrier_is_for_travel": "within the (0 0 1) plane", "directions": {"about": "These are r²SCAN's as relaxed, and those by extent count from form A. Directions and planes are in the conventional cell, and stand for their equivalents, which together may span more dimensions than one path does. All but the lowest had a lighter search, and so are upper bounds.", "r2SCAN_barriers_by_extent_of_travel_eV": {"within the (0 0 1) plane": 1.39, "in all three dimensions": 1.81}, "if_it_never_rests_on_a_host_site": {"r2SCAN_barrier_eV": 1.11, "from_a_form_whose_r2SCAN_energy_is_eV": 0.71, "which_is": "Zr between the sites. Nearest to the guest are 6 O at 2.05 to 2.21 Å."}}, "path": {"about": "Structures and energies here are r²SCAN's as relaxed, before the final single points, and energies count from form A. A letter stands for all of a form's copies by symmetry, and a hop may be taken either way. Up to five of the lowest forms are listed, with those on the path. Other atoms than those named may lie well off their sites.", "forms": {"A": {"r2SCAN_energy_eV": 0.0, "is": "Zr on a site of Zn, with a displaced Zn atom 4.8 Å from it. Nearest to the guest are 4 O at 1.97 to 1.99 Å."}, "B": {"r2SCAN_energy_eV": 0.44, "is": "Zr on a site of Zn, with a displaced Zn atom 3.2 Å from it. Nearest to the guest are 4 O at 1.97 to 2.00 Å."}, "C": {"r2SCAN_energy_eV": 0.47, "is": "Zr on a site of Zn, with a displaced Zn atom 2.9 Å from it. Nearest to the guest are 4 O at 1.98 to 2.00 Å."}, "D": {"r2SCAN_energy_eV": 0.7, "is": "Zr 0.5 Å from a site of Zn, with a displaced Zn atom 3.1 Å from it. Nearest to the guest are 4 O at 1.98 to 2.04 Å and 1 O at 2.33 Å."}, "E": {"r2SCAN_energy_eV": 0.71, "is": "Zr between the sites. Nearest to the guest are 6 O at 2.05 to 2.21 Å."}, "F": {"r2SCAN_energy_eV": 0.79, "is": "Zr 0.5 Å from a site of Zn, with a displaced Zn atom 2.8 Å from it. Nearest to the guest are 5 O at 1.96 to 2.19 Å."}}, "hops": [{"hop": 1, "between": ["A", "B"], "largest_moves": "Zn by 1.9 Å, Zn by 1.6 Å and Zn by 1.1 Å", "r2SCAN_energies_along_it_eV": [0.0, 0.12, 0.31, 0.52, 0.59, 0.53, 0.44]}, {"hop": 2, "between": ["A", "C"], "largest_moves": "Zn by 1.3 Å and Zn by 1.3 Å", "r2SCAN_energies_along_it_eV": [0.0, 0.12, 0.16, 0.26, 0.38, 0.48, 0.47]}, {"hop": 3, "between": ["E", "C"], "largest_moves": "Zn by 2.1 Å, Zr by 2.0 Å, Zn by 1.1 Å, Zn by 1.1 Å and Zn by 1.1 Å", "r2SCAN_energies_along_it_eV": [0.71, 0.98, 1.25, 1.39, 0.68, 0.62, 0.47], "is_the_highest": true}], "a_sequence_of_hops_that_repeats": [1, 2, 3, 3, 2, 1], "at_the_highest_saddle": "Nearest to the guest are 3 O at 1.96 to 2.01 Å and 1 O at 2.21 Å."}, "r2SCAN_as_relaxed_by_sites_in_the_supercell_eV": {"96": 1.34, "300": 1.39, "96, for the larger cell's form and saddle": 1.34}, "structures": {"about": "The cells are the host's r²SCAN ones. The atoms are those within 4.5 Å of the guest, in Å from it, as r²SCAN relaxed them. The saddle needn't lie beside the lowest form.", "space_group": "P6_3mc (186)", "conventional_cell_ang": [[3.235, 0.0, 0.0], [-1.618, 2.802, 0.0], [0.0, 0.0, 5.211]], "supercell_ang": [[0.0, 0.0, -15.634], [8.088, -14.008, 0.0], [-8.088, -14.008, 0.0]], "lowest_form": ["Zr 0.00 0.00 0.00", "O -1.63 -0.94 -0.59", "O 1.55 -1.03 -0.67", "O 0.09 1.89 -0.58", "O 0.05 0.00 1.99", "O -0.01 0.04 -3.09", "Zn -1.67 -0.97 -2.68", "Zn -3.31 0.04 0.06", "Zn 0.03 1.97 -2.67", "Zn 3.19 -0.11 -0.93", "Zn -1.62 -2.91 0.06", "Zn -1.63 2.91 0.05", "Zn -1.65 -0.97 2.73", "Zn 0.02 1.94 2.75", "Zn 1.77 2.87 0.09", "Zn 1.73 -0.96 2.74", "Zn 1.68 -2.94 0.08", "Zn 1.57 -1.03 -2.93", "O -3.16 1.87 -0.59", "O 0.03 -3.72 -0.59", "O -3.19 0.01 2.02", "O -1.57 -2.78 2.01", "O -1.56 2.79 2.01", "O 1.66 -2.77 2.02", "O 1.64 2.80 2.03", "O 3.37 1.82 -0.54", "O 3.32 0.05 2.21", "O 3.28 0.00 -3.01"], "highest_saddle": ["Zr 0.00 0.00 0.00", "O 0.93 0.43 1.66", "O -0.82 1.37 -1.18", "O 0.85 -1.54 -0.98", "O -1.85 0.32 1.17", "O -0.60 -2.23 1.33", "O 2.27 1.12 -1.16", "Zn -2.67 0.48 -0.63", "Zn -0.84 -2.67 -0.61", "O -2.23 -1.38 -1.15", "Zn -0.77 1.56 2.33", "Zn 0.99 -1.56 2.34", "Zn 2.15 -0.66 -2.16", "Zn -2.29 -1.44 2.08", "Zn -0.77 3.30 -0.54", "Zn -0.73 1.37 -3.20", "O -0.72 3.25 1.43", "Zn 2.57 -2.58 -0.33", "Zn 2.59 1.42 2.19", "O 0.93 0.36 -3.69", "O 2.55 -2.39 1.57", "Zn 2.42 3.12 -0.55", "Zn 4.08 0.47 -0.45", "Zn -2.41 -1.44 -3.16", "O 2.49 3.20 1.42", "O 3.93 -1.41 -1.23", "Zn 2.52 1.56 -3.20", "Zn 0.68 -1.57 -4.02", "O 0.87 4.14 -1.17", "O 4.12 0.43 1.49", "O -2.36 0.44 -3.74", "O -0.72 1.39 4.20"]}, "notes_on_the_results": {"doubts": ["In r²SCAN another form that isn't compact lies up to 0.4 eV below the one that the barrier counts from. It isn't the zero here, so the barrier may be too low by that much, or the defect may break up before it travels."]}, "warnings_in_any_run_including_those_set_aside": {"cutoff_below_recommended": "The cutoff of 420 eV is below the recommended 500 eV.", "lost_moment": "An atom or the cell lost its initial magnetic moment.", "changed_orbitals": "An atom's p, d or f electrons moved to other orbitals or atoms between two SCF runs.", "neb_end_point": "The first end point is at least 1.316 eV higher than another geometry on the same side of the energy maximum, so the barrier from this end point is underestimated.", "barrier_in_doubt": "The path is highest at an end point, so it has no barrier, to the accuracy of force_tolerance.", "no_starting_moments": "The calculation may have missed a lower-energy magnetic state."}, "run_times": ["a first look at one charge, with several r²SCAN relaxations side by side, in our DFT code (97 atoms): 244 s on 16 vCPUs (AMD EPYC).", "a stretch of the search, which is many r²SCAN relaxations and elastic bands, in our DFT code, 8 runs (97 to 301 atoms): 3,727 to 7,109 s each on 16 vCPUs (AMD EPYC).", "r²SCAN single point, in our DFT code, 2 runs (97 atoms): 18 to 21 s each on 16 vCPUs (AMD EPYC).", "r²SCAN single point, at the higher cutoff and on the finer mesh, in our DFT code, 4 runs (301 atoms): 409 to 542 s each on 16 vCPUs (AMD EPYC).", "relaxations in r²SCAN and then in HSE06, in our DFT code (97 atoms): 90 s on 16 vCPUs (AMD EPYC).", "elastic bands in r²SCAN and then in HSE06, with their ends' relaxations, in our DFT code, 3 runs (97 atoms): 659 to 693 s each on 16 vCPUs (AMD EPYC).", "HSE06 single point, in our DFT code (97 atoms): 59 s on 16 vCPUs (AMD EPYC).", "r²SCAN single points that test a closed shell against spin-polarised states, in our DFT code (301 atoms): 844 s on 16 vCPUs (AMD EPYC).", "r²SCAN and HSE06 single points that test a closed shell against spin-polarised states, in our DFT code, 2 runs (97 atoms): 420 s each on 16 vCPUs (AMD EPYC)."]}